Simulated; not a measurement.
{"material": "amorphous SiO₂/largely crystalline HfO₂ with an oxide layer of 50% V and 50% Y", "family": "dipole layers between amorphous silica and largely crystalline hafnia", "design": {"dopant": "V", "codopant": "Y", "share": 50}, "added_cations_1e14_per_cm2": {"V": 3.63, "Y": 3.63}, "method": "Learned potentials made this structure. NEP89 quenched the two films, and PET-MAD relaxed them, and then, with every mass set to 25 u, melted the middle of the stack at 5000 K, held it at 3200 K for 4.5 ps, cooled it to 1400 K in 9 ps and then to 100 K, and relaxed it. r²SCAN at 500 eV (PAW, Γ point, dipole correction) then relaxed it for up to 12 steps, towards 0.12 eV/Å. Atoms tagged 0 stayed where the potentials put them, and those tagged 2 moved as one body. The undoped stacks' and crystalline oxides' values were calculated beforehand in the DFT code, with the same PAW files. A threshold shift is the vacuum step of a blank, which is the same stack with a layer of HfO₂, less this stack's.", "check_against_measurements": "This method missed its check: for six elements, differences between mean shifts were 0.32 V off, where 0.25 was allowed and predicting no change gives 0.44. That supports a large change's direction, and not its size. The other quantities are unchecked. No measured shift was compared for V. Measured with Y alone, in other stacks: −0.14 V for 0.1 nm of its oxide, and −0.22 V for 0.7 nm (Zheng et al., IEEE Transactions on Electron Devices, 2022).", "limits": "There is no silicon channel, gate metal or fixed charge, and the layer was put at the interface by hand. The potentials have no explicit long-range electrostatics. PET-MAD's energies favour large dipoles more than r²SCAN's do, so it probably exaggerates differences between layers. The slab's free faces can set its gap. The melt's height is fixed by an assumed volume for each oxide, which the added thickness mostly repeats.", "note": "This is one small glass. Its step scatters from glass to glass by 0.6 to 1.2 V, depending on the layer, so only the mean of many is a prediction. A state's shares are as the DFT code divides it among the atoms, and another division would give other shares.", "zero_of_the_shifts": "The blank only adds HfO₂ to HfO₂, which should shift nothing, yet its vacuum step lies 0.26 ± 0.05 V from that of the stack with no layer, for an unknown cause. So the zero of these shifts is unsure by about that much, and those from the blank were mostly more negative than the measured ones. This layer's mean shift is negative from the blank and positive from the stack with no layer, so the calculation doesn't show which way it moves a threshold.", "threshold_shift_of_all_cells_V": {"mean": -0.261, "standard_error": 0.068, "cells": 127, "mean_from_the_stack_with_no_layer": 0.007}, "r2SCAN": {"vacuum_step_hafnia_less_silica_eV": -1.836, "slab_gap_eV": 2.721, "highest_filled_state_shares": {"O": 0.94, "Si": 0.03, "Hf": 0.01, "Y": 0.02, "V": 0.01}, "lowest_empty_state_shares": {"O": 0.27, "Si": 0.01, "Hf": 0.0, "Y": 0.01, "V": 0.71}, "threshold_shift_V": 0.011, "largest_force_left_eV_per_angstrom": 0.076, "dopants": {"V": {"effective_coordination_number": 3.73, "oxygen_bond_angstrom": 1.712, "share_of_its_oxygens_on_Si": 0.2, "share_of_its_oxygens_on_Hf": 0.4}, "Y": {"effective_coordination_number": 4.48, "oxygen_bond_angstrom": 2.231, "share_of_its_oxygens_on_Si": 0.59, "share_of_its_oxygens_on_Hf": 0.24}}, "Si_O_Si_bridges": 42, "oxygens_on_one_Si": 12, "O_O_bonds": 0}, "structure_from_the_learned_potentials": {"cell_angstrom": [10.5, 10.5, 30.0], "elements": "O Si O O O O O O Si Si O O O Si O O O Si O O Si O O O Si Si O Si Si Si Si O O O O O O Si Si O Si O Si O O O O O Si Si O O O Si O O O Si O O Si O Si O O Si Si O O O O O Hf O O O Hf O O O O O O O O O Hf O Hf O O O O O O O Hf O O O O O Hf O Hf O O O Hf O Hf Hf Hf O O O Hf O Hf Hf O O O Hf Hf O Hf O Hf O O Hf O O O Hf O Hf Hf Hf O Hf O O Y V O O V O O O O O O Y V O V O O O Y O Y O O O", "tags": "110000110001111101010001101100011000100010010101110001001001010101101000212111222211222212122122111221111212222212121111211221222122111112122111111111111111111111111111", "positions_angstrom": [[9.104, 5.141, 9.99], [0.726, 1.252, 9.533], [7.84, 9.416, 5.876], [8.157, 5.403, 7.665], [1.144, 0.239, 6.123], [3.814, 4.537, 5.863], [7.402, 8.87, 10.421], [6.644, 0.858, 9.977], [5.002, 1.686, 6.398], [2.759, 5.348, 6.826], [5.724, 2.92, 5.652], [4.413, 4.616, 12.295], [4.85, 9.426, 10.431], [3.545, 1.058, 13.818], [7.095, 4.616, 11.78], [2.88, 8.635, 12.327], [7.448, 3.324, 9.174], [8.582, 5.258, 11.518], [1.737, 1.59, 8.245], [4.44, 0.501, 15.102], [8.158, 5.497, 6.038], [0.932, 2.723, 5.925], [3.029, 6.828, 6.244], [8.518, 6.841, 11.874], [8.676, 8.396, 11.357], [9.995, 9.21, 8.928], [9.983, 8.437, 10.344], [0.286, 3.157, 11.92], [6.322, 9.556, 6.442], [4.019, 7.942, 6.86], [8.679, 4.283, 8.716], [5.358, 5.709, 10.181], [10.307, 7.832, 16.043], [1.177, 5.092, 6.725], [6.14, 9.698, 8.06], [0.122, 8.522, 5.88], [4.497, 0.349, 12.625], [4.744, 5.787, 8.722], [5.435, 4.437, 6.107], [9.903, 0.354, 8.978], [5.576, 4.454, 11.203], [5.652, 0.36, 5.782], [0.051, 3.935, 6.502], [2.847, 5.283, 14.156], [9.838, 3.474, 7.897], [5.295, 3.066, 10.405], [8.956, 8.503, 7.916], [1.442, 0.356, 10.648], [1.326, 7.707, 16.674], [6.211, 2.274, 9.314], [4.578, 7.365, 8.296], [5.369, 8.294, 6.028], [9.338, 4.465, 5.549], [4.315, 9.309, 11.963], [8.583, 6.984, 5.638], [2.973, 9.179, 6.769], [0.225, 2.613, 10.374], [1.333, 9.26, 6.726], [5.412, 1.902, 7.943], [3.676, 2.666, 13.806], [9.041, 8.372, 6.294], [5.339, 8.466, 12.927], [1.845, 1.586, 6.625], [5.458, 8.32, 15.608], [5.596, 4.886, 7.669], [3.125, 4.06, 13.166], [6.268, 9.794, 9.693], [3.397, 1.702, 6.215], [6.284, 8.088, 18.374], [3.217, 5.222, 8.408], [0.969, 8.95, 8.283], [6.674, 5.241, 5.408], [6.475, 7.732, 24.166], [4.205, 0.85, 18.934], [10.431, 5.993, 24.539], [9.073, 7.73, 19.117], [8.086, 9.585, 19.22], [9.364, 2.505, 20.979], [2.373, 9.489, 24.586], [5.178, 9.481, 24.535], [2.692, 4.234, 22.762], [10.472, 4.245, 22.576], [1.323, 9.37, 20.586], [6.608, 2.493, 20.866], [2.374, 5.983, 24.58], [7.948, 0.735, 22.775], [6.474, 0.732, 24.162], [7.62, 9.486, 24.592], [0.339, 4.258, 20.461], [10.478, 0.736, 22.579], [7.996, 8.651, 14.77], [10.424, 2.496, 24.53], [2.697, 0.734, 22.771], [1.525, 6.126, 17.115], [5.228, 7.726, 22.577], [7.95, 7.739, 22.781], [2.814, 9.622, 19.154], [1.358, 6.151, 20.128], [8.401, 9.638, 17.153], [5.221, 4.231, 22.569], [2.368, 2.488, 24.581], [4.123, 4.233, 18.928], [5.506, 0.728, 20.514], [9.325, 9.535, 20.927], [2.845, 2.501, 19.21], [10.48, 7.75, 22.586], [8.824, 5.7, 17.16], [7.944, 4.24, 22.769], [3.812, 5.983, 23.052], [7.615, 2.485, 24.581], [9.062, 5.989, 23.065], [1.224, 4.238, 24.159], [2.91, 5.833, 18.73], [5.227, 0.728, 22.574], [1.401, 8.491, 18.098], [5.177, 5.977, 24.531], [5.333, 7.716, 20.46], [9.375, 0.788, 19.046], [0.087, 7.752, 20.452], [8.232, 5.761, 19.006], [5.173, 2.484, 24.528], [6.587, 6.146, 20.304], [3.198, 2.208, 17.06], [1.23, 7.739, 24.169], [1.224, 0.738, 24.164], [4.109, 5.923, 20.912], [3.813, 9.484, 23.058], [7.62, 5.982, 24.59], [9.057, 2.489, 23.056], [6.968, 4.094, 18.946], [10.43, 9.497, 24.55], [3.808, 2.485, 23.051], [4.089, 2.495, 20.89], [6.906, 0.778, 19.036], [6.587, 9.371, 20.633], [8.038, 2.421, 19.444], [9.52, 4.002, 18.935], [6.47, 4.233, 24.157], [0.272, 0.738, 20.47], [9.066, 9.489, 23.07], [2.698, 7.737, 22.774], [5.49, 4.295, 20.436], [1.668, 0.807, 18.949], [9.395, 5.866, 20.865], [3.698, 7.269, 14.216], [9.466, 1.567, 14.45], [9.807, 2.798, 15.539], [5.814, 1.732, 16.929], [4.39, 1.032, 16.922], [1.783, 3.662, 12.293], [3.762, 7.715, 19.149], [1.395, 2.539, 20.727], [4.013, 9.572, 17.35], [4.218, 6.519, 17.046], [2.067, 0.539, 13.771], [10.488, 4.483, 16.935], [9.189, 9.131, 15.781], [10.277, 1.886, 12.874], [4.969, 8.048, 17.212], [2.288, 8.146, 15.48], [9.134, 9.413, 12.493], [9.711, 4.354, 12.287], [6.313, 9.966, 14.202], [4.051, 9.589, 20.883], [0.892, 9.902, 12.417], [7.837, 1.27, 14.304], [1.582, 4.073, 18.666], [10.089, 0.011, 15.04]]}, "structure_after_r2SCAN": {"cell_angstrom": [10.5, 10.5, 30.0], "elements": "O Si O O O O O O Si Si O O O Si O O O Si O O Si O O O Si Si O Si Si Si Si O O O O O O Si Si O Si O Si O O O O O Si Si O O O Si O O O Si O O Si O Si O O Si Si O O O O O Hf O O O Hf O O O O O O O O O Hf O Hf O O O O O O O Hf O O O O O Hf O Hf O O O Hf O Hf Hf Hf O O O Hf O Hf Hf O O O Hf Hf O Hf O Hf O O Hf O O O Hf O Hf Hf Hf O Hf O O Y V O O V O O O O O O Y V O V O O O Y O Y O O O", "tags": "110000110001111101010001101100011000100010010101110001001001010101101000212111222211222212122122111221111212222212121111211221222122111112122111111111111111111111111111", "positions_angstrom": [[9.09, 5.141, 9.992], [0.722, 1.256, 9.522], [7.84, 9.416, 5.876], [8.157, 5.403, 7.665], [1.144, 0.239, 6.123], [3.814, 4.537, 5.863], [7.379, 8.856, 10.411], [6.672, 0.854, 9.965], [5.002, 1.686, 6.398], [2.759, 5.348, 6.826], [5.724, 2.92, 5.652], [4.384, 4.584, 12.28], [4.828, 9.454, 10.376], [3.472, 1.025, 13.768], [7.074, 4.605, 11.781], [2.839, 8.618, 12.243], [7.448, 3.324, 9.174], [8.56, 5.249, 11.514], [1.737, 1.59, 8.245], [4.353, 0.412, 15.032], [8.158, 5.497, 6.038], [0.932, 2.723, 5.925], [3.029, 6.828, 6.244], [8.501, 6.833, 11.865], [8.649, 8.386, 11.344], [9.995, 9.21, 8.928], [9.969, 8.437, 10.342], [0.245, 3.132, 11.894], [6.322, 9.556, 6.442], [4.019, 7.942, 6.86], [8.679, 4.283, 8.716], [5.342, 5.696, 10.187], [10.265, 7.782, 15.926], [1.177, 5.092, 6.725], [6.14, 9.698, 8.06], [0.122, 8.522, 5.88], [4.406, 0.348, 12.558], [4.744, 5.787, 8.722], [5.435, 4.437, 6.107], [9.903, 0.354, 8.978], [5.56, 4.432, 11.195], [5.652, 0.36, 5.782], [0.051, 3.935, 6.502], [2.788, 5.245, 14.105], [9.838, 3.474, 7.897], [5.293, 3.045, 10.399], [8.956, 8.503, 7.916], [1.43, 0.369, 10.645], [1.28, 7.64, 16.562], [6.218, 2.265, 9.307], [4.578, 7.365, 8.296], [5.369, 8.294, 6.028], [9.338, 4.465, 5.549], [4.263, 9.32, 11.889], [8.583, 6.984, 5.638], [2.973, 9.179, 6.769], [0.189, 2.611, 10.347], [1.333, 9.26, 6.726], [5.412, 1.902, 7.943], [3.634, 2.633, 13.792], [9.041, 8.372, 6.294], [5.294, 8.477, 12.846], [1.845, 1.586, 6.625], [5.387, 8.211, 15.516], [5.596, 4.886, 7.669], [3.089, 4.017, 13.132], [6.266, 9.799, 9.678], [3.397, 1.702, 6.215], [6.204, 8.003, 18.271], [3.217, 5.222, 8.408], [0.969, 8.95, 8.283], [6.674, 5.241, 5.408], [6.461, 7.664, 24.076], [4.168, 0.767, 18.84], [10.417, 5.925, 24.45], [9.023, 7.667, 19.034], [8.051, 9.522, 19.132], [9.339, 2.442, 20.88], [2.359, 9.421, 24.497], [5.164, 9.413, 24.446], [2.678, 4.166, 22.673], [10.458, 4.177, 22.486], [1.284, 9.293, 20.49], [6.582, 2.428, 20.781], [2.36, 5.916, 24.491], [7.933, 0.667, 22.685], [6.459, 0.664, 24.073], [7.605, 9.418, 24.503], [0.302, 4.193, 20.367], [10.464, 0.668, 22.49], [7.925, 8.568, 14.68], [10.409, 2.429, 24.44], [2.683, 0.666, 22.682], [1.45, 6.066, 17.025], [5.214, 7.658, 22.488], [7.936, 7.671, 22.692], [2.764, 9.542, 19.066], [1.308, 6.093, 20.032], [8.319, 9.575, 17.056], [5.207, 4.163, 22.48], [2.353, 2.42, 24.492], [4.077, 4.164, 18.85], [5.471, 0.657, 20.424], [9.295, 9.473, 20.837], [2.807, 2.434, 19.12], [10.466, 7.682, 22.497], [8.768, 5.649, 17.079], [7.93, 4.172, 22.68], [3.798, 5.915, 22.963], [7.6, 2.418, 24.491], [9.048, 5.921, 22.976], [1.21, 4.17, 24.07], [2.853, 5.755, 18.618], [5.213, 0.66, 22.485], [1.368, 8.443, 17.972], [5.162, 5.909, 24.442], [5.285, 7.646, 20.366], [9.339, 0.715, 18.955], [0.04, 7.683, 20.369], [8.187, 5.695, 18.923], [5.158, 2.416, 24.439], [6.545, 6.082, 20.21], [3.187, 2.147, 16.982], [1.216, 7.671, 24.08], [1.21, 0.67, 24.074], [4.081, 5.854, 20.831], [3.799, 9.417, 22.968], [7.605, 5.914, 24.501], [9.043, 2.421, 22.966], [6.919, 4.028, 18.859], [10.415, 9.429, 24.461], [3.794, 2.417, 22.962], [4.063, 2.416, 20.796], [6.865, 0.715, 18.954], [6.553, 9.292, 20.531], [7.995, 2.359, 19.357], [9.472, 3.949, 18.843], [6.456, 4.165, 24.068], [0.235, 0.674, 20.378], [9.052, 9.421, 22.98], [2.684, 7.669, 22.685], [5.451, 4.23, 20.346], [1.631, 0.738, 18.874], [9.357, 5.799, 20.778], [3.66, 7.218, 14.068], [9.364, 1.509, 14.38], [9.688, 2.733, 15.48], [5.806, 1.57, 16.813], [4.347, 0.938, 16.849], [1.751, 3.604, 12.265], [3.7, 7.642, 19.07], [1.364, 2.481, 20.634], [3.964, 9.493, 17.252], [4.15, 6.419, 16.991], [1.985, 0.528, 13.737], [10.411, 4.423, 16.834], [9.115, 9.057, 15.687], [10.199, 1.866, 12.832], [4.889, 7.953, 17.12], [2.269, 8.049, 15.377], [9.106, 9.403, 12.476], [9.693, 4.344, 12.278], [6.243, 9.92, 14.181], [4.019, 9.522, 20.792], [0.851, 9.864, 12.376], [7.736, 1.229, 14.202], [1.536, 4.004, 18.572], [9.992, -0.033, 14.979]]}, "run_times": ["melt and quench of 2 cells with the learned potential PET-MAD, 64 runs (168 atoms): 2,280 to 5,525 s each on 4 vCPUs (AMD EPYC, Intel Xeon).", "r²SCAN relaxation, 128 runs (168 atoms): 89 to 735 s each on 16 vCPUs (AMD EPYC, Intel Xeon).", "HSE06 single point, 4 runs (168 atoms): 454 to 712 s each on 16 vCPUs (AMD EPYC)."]}